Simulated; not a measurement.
{"property": "capture of carriers at a defect's level", "host": "α-Al₂O₃", "formula": "Al2O3", "space_group": "R-3c", "defect": "Mg on a site of Al", "symbol": "Mg_Al", "level": "(+1/0)", "series": ["Capture at the levels of Mg_Al in α-Al₂O₃", "Capture at the (+1/0) level of Mg_Al in α-Al₂O₃, alone and with a neighbouring defect", "Capture at the (+1/0) level of defects on a site of Al in α-Al₂O₃", "Capture at the (+1/0) level of Mg on a cation's site, in several hosts"], "method": "Every value is calculated by DFT, and not measured, in our plane-wave PAW DFT code. Each is under its method's name: the screened hybrid HSE06; DD-r²SCAN, which is r²SCAN with a share of 1/ε∞ = 0.322 of unscreened exact exchange; the middle-range hybrid HISS; or plain r²SCAN, whose gap is too narrow. The cell has 190 sites, on r²SCAN's lattice, with one mean-value k-point and smooth cutoffs centred on 510 eV (HSE06 and HISS) and 540 eV (DD-r²SCAN and r²SCAN). Each charge's start came from a search of many sites, shapes and spins in r²SCAN and HSE06, on an earlier build. HSE06 relaxed those starts. To find two states that a downhill path joins, one charge's structure is then given the other charge and relaxed. Each method relaxed both states at those spins, and followed each along the line through the minima, with closed shells kept unpolarised. Lower electronic states were searched for at both minima's structures, and not at the other points. The points take a looser SCF tolerance than the default, which moved a test's energy by under 0.2 meV. Where the carrier leaves its orbital on the defect, the difference of the two curves is extended as a straight line. Levels have Kumagai and Oba's correction (Phys. Rev. B 89, 195205), and count from that method's own band edges. The ions beyond the cell are added, as a second vibration that a point charge displaces, to the relaxation energies, Huang–Rhys factors, light, barriers and cross-sections. Cross-sections follow Alkauskas, Yan and Van de Walle (Phys. Rev. B 90, 075202), on each method's anharmonic curves. All take HSE06's electron–phonon coupling with the bands within 26 meV of the edge, uncorrected for the cell's charge, and a point charge's Sommerfeld factor at HSE06's harmonic mean mass. That analysis is by our own code. There is no spin–orbit coupling, dispersion term, vibrational entropy or narrowing of the gap by vibrations.", "lab_check": {"result": "This kind missed most of the marks that were set before it was compared with measurements. Only its levels passed. The figures are HSE06's, mostly for Si, Ge and GaN, and no gate oxide or silicon nitride was checked.", "levels": "Passed in HSE06 and DD-r²SCAN, and missed in the other two. 55 of 57 were found, and missed by 0.13 eV on average (10% of the gap), and by up to 0.67. DD-r²SCAN's missed by 0.13, HISS's by 0.18 and r²SCAN's by 0.28. Differences within a host missed by 0.14 eV, which is 90% of their mean size, though those over 0.2 eV had the right sign in 93% of pairs. The only three in oxides (Ga₂O₃ and ZnO) were all about 0.4 eV too shallow (34 to 71% of their depth). HSE06's gaps of GaN and AlN are 8% too narrow, and the other hybrids' 5 to 16% too wide. Oxides' gaps may be further off.", "relaxation_energies": "Missed. 20 were too large by 0.17 eV on average (53% of the measured mean), as an offset and not a factor, and the other hybrids' were larger still. In GaN about 0.07 eV of that comes from how the measured ones are defined. Changes within a host were good to 28%, and those over 0.1 eV had the right sign in 96% of pairs. Ten phonon energies were 37% too low, largely as they leave out the ions beyond the cell.", "light": "Missed. All 16 energies were too low, by 0.45 eV on average (17%; DD-r²SCAN's missed by 12% and HISS's by 11%) and by up to 1.3 in ZnO, though changes over 0.2 eV within a host all had the right sign. Ten widths in GaN were within 11% on average, but their order was unreliable.", "cross_sections": "Missed badly. 30 of 44 got a value. The 16 that release under three times their relaxation energy were off by a median factor of 10, and by up to 10⁵. The other 14 were off by a median factor of about 6,000, and by up to 10¹⁰ or more, nearly all too low, as were all 7 at attractive centres.", "barriers": "Missed. The cross-sections' own had a value for only 11, which missed by 0.02 eV on average, or as much as their size. Of the 16 classical barriers on the curves, 8 were under 0.1 eV, and the rest were 0.12 to 2.3 eV. So a high barrier or a small cross-section here doesn't show that the real capture is slow."}, "known_error": "A random sample, of 69 levels of 25 defects, was repeated in HSE06 in a cell about twice as large, at one k-point. In gaps over 2 eV the levels moved by 0.3% of the gap on average, the relaxation energies by 1.5% of their mean and the barriers by 5% of theirs. In narrower gaps those were 1.3%, 7% and 27%, the last mostly in a few cases. Cross-sections typically moved under twofold, but at worst by over 10⁵ (in Ge). By the later, fuller set of those repeats, about one in nine distances between the minima, and one in seven Huang–Rhys factors, moved by 10% or more. Searching 26 crossings in all coordinates changed their barriers by about 20% of their mean, and lowered 5 by over 0.1 eV. In a small cell, VASP's HSE06 repeated 172 sums of the two relaxation energies to 0.3% of their mean in the wider gaps, and to 0.5% in the narrower. In one more it ended in another electronic state, and was 55% higher. A barrier that rests on an extended curve is rough. Searching 61 defects again, with three times the random moves, found a lower state at 7 of their 183 stable charges (4%).", "definitions": "Q is the mass-weighted distance along the straight line from the higher charge's minimum (x = 0) to the lower's (x = 1). A charge's relaxation energy is its energy at the other's structure above its own minimum. Its phonon energy is from the cell's curvature along Q about that minimum, and its Huang–Rhys factor counts the phonons in its relaxation. A barrier on the curves is the least classical energy at which the two states meet, with the carrier at its band's edge. Tunnelling or a crossing off the line can make a real activation energy far lower, and a repulsive centre's field adds to it. Marcus's is (released − λ)²/4λ, for the mean relaxation energy λ, where the two are within twofold. A capture is inverted if it releases more than the final charge's relaxation energy. Light's energies are vertical ones, between the level and that band's edge. They're given where they lie in the gap and both charges keep the carrier on the defect, and don't show that it glows. A width is at half height, for a Gaussian. It takes one vibration along the line for all those in the cell, and so is narrower than they would give wherever soft and stiff ones both take part. A cross-section is for direct capture by many phonons alone, into one final structure, and is the coefficient over √(3kT/m), with the density-of-states mass. It leaves out capture through excited or hydrogen-like states, other vibrations, Auger capture and light, so a real one can be far larger. The carrier is taken to be in its band, though many oxides trap holes by themselves. A host's atom between the sites, with an empty site beside it, has sometimes just swung aside by about 1 Å, with its bonds whole. A small v is a vacancy.", "notes_with_values_in_HSE06_unless_they_name_another_method": ["Some of these results are doubtful; see the notes after them."], "band_gap_eV": {"HSE06": 8.11, "DD-r²SCAN": 10.15, "HISS": 9.45, "r²SCAN": 7.15}, "level_above_valence_band_eV": {"HSE06": 0.29, "DD-r²SCAN": 1.3, "HISS": 0.75}, "distance_between_the_minima_u½Å": {"HSE06": 1.83, "DD-r²SCAN": 1.98, "HISS": 1.97}, "longest_move_of_an_atom_Å": {"HSE06": 0.23, "DD-r²SCAN": 0.23, "HISS": 0.23}, "part_of_each_relaxation_energy_from_ions_beyond_the_cell_eV": 0.39, "states": [{"charge": 1, "net_spin_μB": 2, "structure_in_HSE06": "One Mg lies on a 6-fold site of Al, with 6 O at 1.94 to 2.36 Å.", "relaxation_is_a_rough_one_from_an_extended_curve_in": "HSE06, DD-r²SCAN and HISS", "relaxation_energy_eV": {"HSE06": 1.23, "DD-r²SCAN": 1.6, "HISS": 1.55}, "phonon_energy_meV": {"HSE06": 48, "DD-r²SCAN": 54, "HISS": 54}, "Huang_Rhys_factor": {"HSE06": 21.0, "DD-r²SCAN": 26.0, "HISS": 25.0}}, {"charge": 0, "net_spin_μB": 1, "structure_in_HSE06": "One Mg lies on a 6-fold site of Al, with 6 O at 1.90 to 2.34 Å.", "relaxation_energy_eV": {"HSE06": 1.5, "DD-r²SCAN": 1.88, "HISS": 1.88}, "phonon_energy_meV": {"HSE06": 60, "DD-r²SCAN": 61, "HISS": 61}, "Huang_Rhys_factor": {"HSE06": 22.0, "DD-r²SCAN": 28.0, "HISS": 28.0}}], "electron_capture": {"reaction": "Mg_Al(+1) + e⁻ → Mg_Al(0)", "centre": "attractive", "energy_released_eV": {"HSE06": 7.82, "DD-r²SCAN": 8.85, "HISS": 8.69}, "barrier_rests_on_an_extended_curve_in": "HSE06, DD-r²SCAN and HISS", "barrier_on_the_curves_eV": {"HSE06": "over 2.5", "DD-r²SCAN": "over 2.5", "HISS": "over 2.5"}, "Marcus's_barrier_eV": {"HSE06": "over 2.5", "DD-r²SCAN": "over 2.5", "HISS": "over 2.5"}, "emitted_light_eV": {"HSE06": 6.32, "DD-r²SCAN": 6.97, "HISS": 6.81}, "its_width_at_0_K_eV": {"DD-r²SCAN": 0.82, "HISS": 0.83}, "doubts_on_the_cross_section": "In HSE06 the capture releases over three times its relaxation energy, where one vibration gives far too little, and other routes usually take over. The coupling was taken at a minimum beyond the stretch over which the curves follow one orbital, so it may be another orbital's. The coupling is that of one of several orbitals of nearly the same energy, so the carrier's own may differ. An attractive centre often captures much faster through its hydrogen-like states.", "direct_multiphonon_cross_section_at_300_K_cm²": {"HSE06": "under 1e-24", "DD-r²SCAN": "under 1e-24", "HISS": "under 1e-24"}, "in_HSE06": {"coupling_eV_per_u½Å": 0.034, "coupling_taken_at": "Mg_Al(+1)", "Sommerfeld_factor_at_300_K": 10.0}}, "hole_capture": {"reaction": "Mg_Al(0) + h⁺ → Mg_Al(+1)", "centre": "neutral", "energy_released_eV": {"HSE06": 0.29, "DD-r²SCAN": 1.3, "HISS": 0.75}, "barrier_rests_on_an_extended_curve_in": "HSE06 and DD-r²SCAN", "barrier_on_the_curves_eV": {"DD-r²SCAN": 0.02}, "Marcus's_barrier_eV": {"HSE06": 0.21, "DD-r²SCAN": 0.03, "HISS": 0.13}, "absorbed_light_that_frees_the_carrier_eV": {"HSE06": 1.8, "DD-r²SCAN": 3.18, "HISS": 2.64}, "doubts_on_the_cross_section": "The coupling was taken at a minimum beyond the stretch over which the curves follow one orbital, so it may be another orbital's. The coupling is that of one of several orbitals of nearly the same energy, so the carrier's own may differ.", "direct_multiphonon_cross_section_at_300_K_cm²": {"HSE06": 4.4e-18, "DD-r²SCAN": 2.1e-15, "HISS": 6.7e-17}, "its_range_among_the_hybrids_in_decades": 2.7, "in_HSE06": {"coupling_eV_per_u½Å": 0.019, "coupling_taken_at": "Mg_Al(+1)", "Sommerfeld_factor_at_300_K": 1.0, "coefficient_at_300_K_cm³_per_s": 3.5e-11, "cross_section_cm²": {"150 K": 1.3e-18, "450 K": 1.3e-17}, "its_activation_energy_near_300_K_eV": 0.07}}, "agreement_between_methods": {"the_level_lies": {"in the gap's lower half": "HSE06, DD-r²SCAN and HISS"}, "the_lower_barrier_on_the_curves_is": {"the hole's": "HSE06, DD-r²SCAN and HISS"}, "the_electron's_capture_is": {"inverted": "HSE06, DD-r²SCAN and HISS"}, "the_hole's_capture_is": {"not inverted": "HSE06, DD-r²SCAN and HISS"}, "range_of_λ_among_the_hybrids_as_percent_of_its_mean": 23}, "atoms_in_HSE06": {"orbital_that_takes_the_carrier": "By Löwdin's projections at x = 0.5 and one k-point, which can make like atoms differ, it has 45% on O8 (mostly p), 15% on O10 (mostly p) and 13% on O3 (mostly p), and 12% on the half of the atoms that is furthest from the defect.", "bonds_and_near_distances_that_change_most_Å_from_+1_to_0": ["O8–Al1 2.375 → 1.986", "O8–O10 2.43 → 2.70", "Al2–O11 1.869 → 1.978", "Al1–O7 1.782 → 1.878", "O8–Al4 1.922 → 1.826", "Al3–O10 2.044 → 1.968", "O12–Al4 1.896 → 1.962"], "columns": "atom | place at x = 0, in Å from the defect's middle | move to x = 1, in Å | moments at x = 0 and 1, in μB | Bader charges likewise", "nearest_atoms": ["Mg1 | 0.00 0.00 0.00 | 0.02 0.03 -0.02 | 0.01 0.01 | 1.74 1.74", "O1 | 1.81 -0.02 0.70 | 0.02 0.00 0.00 | 0.02 0.02 | -1.70 -1.71", "O2 | -0.69 1.67 0.72 | 0.00 0.01 -0.01 | 0.01 0.01 | -1.71 -1.71", "O3 | -1.04 -1.48 0.74 | 0.10 0.06 -0.01 | 0.08 0.00 | -1.66 -1.72", "O4 | -1.40 0.08 -1.52 | 0.00 0.00 0.00 | 0.00 0.00 | -1.72 -1.71", "O5 | 0.82 -1.17 -1.52 | 0.01 0.01 -0.01 | 0.02 0.02 | -1.70 -1.70", "O6 | 0.85 1.50 -1.61 | 0.00 0.01 -0.01 | 0.67 0.65 | -1.11 -1.13", "O7 | -1.54 0.24 2.87 | -0.03 -0.04 -0.02 | 0.00 0.00 | -1.73 -1.73", "Al1 | -2.27 -1.21 2.12 | -0.04 -0.11 -0.11 | 0.01 0.00 | 2.58 2.59", "O8 | -3.17 -2.69 0.50 | 0.09 0.11 0.19 | 0.61 0.00 | -1.17 -1.72", "Al2 | -2.25 -4.15 -0.20 | -0.07 0.11 0.06 | 0.01 0.00 | 2.59 2.59", "O9 | 1.71 2.71 -3.60 | -0.01 0.01 0.00 | 0.14 0.15 | -1.62 -1.60", "Al3 | -2.28 -4.03 -2.83 | -0.03 -0.02 0.04 | 0.00 0.00 | 2.59 2.59", "Al4 | -4.76 -2.69 1.58 | 0.06 0.01 -0.04 | 0.01 0.00 | 2.59 2.59", "O10 | -3.77 -4.03 -1.44 | 0.01 -0.03 -0.04 | 0.17 0.00 | -1.59 -1.73", "O11 | -1.56 -5.32 -1.48 | -0.02 0.01 0.02 | 0.00 0.00 | -1.73 -1.72", "O12 | -6.15 -2.66 2.87 | 0.00 -0.01 -0.01 | 0.00 0.00 | -1.73 -1.73"]}, "curves_in_HSE06": {"columns": "x | Q in u½Å | the cell's energy in eV above its own minimum, of Mg_Al(+1) | of Mg_Al(0). Brackets mark a point that the curve leaves out, as one charge's electrons are changing their state there or before it, and a dash one that wasn't obtained.", "points": ["-1.53 | -2.80 | 2.611 | –", "-1.14 | -2.09 | 1.410 | –", "-0.76 | -1.40 | 0.614 | –", "-0.41 | -0.74 | 0.166 | (1.454)", "0.00 | 0.00 | 0.000 | (1.110)", "0.25 | 0.46 | 0.055 | 0.715", "0.50 | 0.92 | 0.197 | 0.328", "0.75 | 1.38 | (0.345) | 0.085", "1.00 | 1.83 | (0.368) | 0.000", "1.32 | 2.43 | (0.528) | 0.162", "1.61 | 2.96 | (0.985) | 0.636", "1.88 | 3.45 | (1.777) | 1.447", "2.13 | 3.90 | (2.973) | 2.663"]}, "host_crystal": {"primitive_cell_Å": ["-4.7596 0.0000 0.0000", "2.3798 -4.1219 0.0000", "-2.3798 1.3740 4.3321"], "supercell_matrix": [[-2, -3, -1], [0, 2, -1], [3, 0, -1]], "nearest_image_Å": 12.7, "means_over_directions_in_r²SCAN": {"optical_permittivity": 3.1, "static_permittivity": 10.1, "mean_longitudinal_optical_phonon_meV": 108}, "masses_of_one_band_and_valley_in_HSE06": {"electron": {"density_of_states": 0.38, "harmonic_mean": 0.38}, "hole": {"density_of_states": 2.1, "harmonic_mean": 0.9}}}, "notes_on_the_results": {"notes_with_values_in_HSE06_unless_they_name_another_method": ["In HSE06 the carrier changes its orbital on the defect between the minima. The curves keep to one orbital, so barriers beyond that change are less sure.", "In r²SCAN a carrier spread over the cell on relaxing, so there are no values."]}, "run_times": ["HSE06 relaxation and search for lower electronic states in our DFT code, 3 runs (190 atoms): 25 to 45 s each on one H100.", "HSE06 in our DFT code: both charges' relaxations, the points of both curves, and the searches for lower electronic states (190 atoms): 185 s on one H100.", "HSE06 relaxation of the perfect supercell, and band edges in the primitive cell, in our DFT code (190 atoms): 22 s on one H200.", "HSE06 electron–phonon couplings with the band edges in our DFT code (190 atoms): 81 s on one H100.", "DD-r²SCAN in our DFT code: both charges' relaxations, the points of both curves, and the searches for lower electronic states (190 atoms): 283 s on one H100.", "DD-r²SCAN relaxation of the perfect supercell, and band edges in the primitive cell, in our DFT code (190 atoms): 14 s on one H200.", "HISS in our DFT code: both charges' relaxations, the points of both curves, and the searches for lower electronic states (190 atoms): 252 s on one H100.", "HISS relaxation of the perfect supercell, and band edges in the primitive cell, in our DFT code (190 atoms): 28 s on one H200.", "r²SCAN in our DFT code: both charges' relaxations, the points of both curves, and the searches for lower electronic states (190 atoms): 864 s on 32 vCPUs (AMD EPYC 9755).", "r²SCAN relaxation of the perfect supercell, and band edges in the primitive cell, in our DFT code (190 atoms): 12 s on 32 vCPUs (AMD EPYC)."]}